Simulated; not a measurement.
{"material": "perovskite BaTiO₃ with 1 Ti for Ba and 1 Ba vacancy in 8 formula units, in the lowest arrangement found, stress-free", "wanted": "its permittivity, soft modes and gap, as a capacitor's dielectric", "method": "Plane-wave PAW DFT in VASP 6.6.1 (a patched build, r10), at 0 K and without spin, in a neutral periodic cell, Ba₆Ti₉O₂₄. It has a cutoff of 600 eV, mostly the GW potentials, a correction for Pulay stress, and 8 k-points, moved a quarter of a step off Γ. The learned potential PET-MAD relaxed all 3 distinct arrangements of the added and missing atoms. It then searched for distortions from 40 shaken starts, and PBEsol relaxed its lowest minimum. Each functional relaxed the atoms and the lattice itself, and went on downhill wherever a vibration at Γ was unstable, alone or with a strain, whose stiffness was taken from the learned potential. So only distortions with this cell's period were tried. Force constants are by central differences: along all 114 directions in PBEsol, and along the soft and polar ones (17 in r²SCAN+rVV10 and 21 in the LDA) in the others, with PBEsol's between the rest. Optical permittivities and Born charges are by perturbation theory, which VASP doesn't have for meta-GGAs. So each permittivity that is labelled r²SCAN+rVV10 has that functional's structure and forces, but PBEsol's optical part and Born charges on that structure. For fields of 1 MV/cm, the atoms are relaxed at fixed strain under the field's forces on their zero-field Born charges, with the symmetry that the field leaves. Gaps are on a finer mesh through Γ. A hybrid's is for the r²SCAN+rVV10 structure, as PBEsol's gap there plus the hybrid's change from it on a coarse mesh. The dielectric-dependent hybrid is PBE0 with its share of exact exchange set to 1 over PBEsol's mean optical permittivity there.", "definitions": "Permittivities are relative and at fixed strain, for one domain with classical ions at 0 K, and have no part from moving walls, hopping defects or carriers. a, b and c are the conventional axes of the ideal perovskite structure, as this cell deforms them. Where it shears them, values along a, b and c are along the three perpendicular directions that lie nearest to them. A mean is a third of the trace. A numerical range is for every force constant being 0.1 eV/Å² stiffer or softer, and a permittivity is given as over a value where a direction that carries a dipole is too flat to resolve. The permittivity between two fields is the change in electric displacement over the change in field, each applied to the relaxed cell. An axis's soft mode is the lowest transverse vibration that gives at least a tenth of the ions' permittivity along it, or else the one that gives most. Where several give about a tenth, a slight change in the forces can change which that is. A negative frequency is an imaginary one. A polar distortion is one that allows a polarisation which the ions on their ideal sites wouldn't, and may be only a dopant's off-centring. Shifts are from the nearest ideal sites, less the anions' mean shift. Their polarisation has no part from the electrons, and includes that of the atoms that move around a dopant or vacancy, which isn't ferroelectricity. Space groups hold within 0.012 Å, and coordinations are Hoppe's effective ones. A cell's framework is the bonds of the cations on Ti's sites, up to 1.3 times each one's mean length. The cell counts as its phase while it keeps most of the ideal framework's bonds, gains few others, and keeps roughly its shape, so it may be tilted, distorted, or rebuilt around a dopant.", "known_errors": ["Against measurements, where the first method is judged by marks that were set beforehand. In these checks alone, a cell with any polar distortion counts as having a 1/ε of 0, since none of the measured crystals is ferroelectric.", "1/ε of titanates and KTaO₃ at room temperature, in r²SCAN+rVV10, PBEsol and the LDA: 5 values are off by a mean 46%, 61% and 32%, or with signs −43%, −61% and −12% (mark 20%). That misses. Scored again afterwards, with each polar cell's own permittivity: 5 values are off by a mean 36%, 42% and 32%, or with signs −33%, −41% and −12%.", "1/ε of rutile, titanates and BaZrO₃ under 50 K, in r²SCAN+rVV10, PBEsol and the LDA: 6 values are off by a mean 32%, 49% and 31%, or with signs −27%, −49% and −2.7% (mark 20%). That misses.", "1/ε between undoped oxides or their axes, in r²SCAN+rVV10, PBEsol and the LDA: 20 changes are off by 23%, 24% and 26% of their mean size (mark 50%); the sign is right in 20, 20 and 20 of 20 (mark 80%). That passes. Scored again afterwards, with each polar cell's own permittivity: 20 changes are off by 24%, 26% and 26% of their mean size; the sign is right in 20, 19 and 20 of 20.", "1/ε with doping or alloying, in rutile, perovskites and MgO, where Al in rutile has only a sign, in r²SCAN+rVV10, PBEsol and the LDA: 7 changes are off by 132%, 122% and 136% of their mean size (mark 50%); the sign is right in 8, 5 and 7 of 10 (mark 80%). That misses. Scored again afterwards, with each polar cell's own permittivity: 7 changes are off by 62%, 72% and 63% of their mean size; the sign is right in 8, 6 and 7 of 10.", "Whether a crystal, alloy or strained film is ferroelectric when cold, in r²SCAN+rVV10, PBEsol and the LDA: it's right in 17, 15 and 17 of 19 (mark 80%). That passes.", "SrTiO₃'s permittivity between ±1 MV/cm at room temperature, from a fit that is probably extrapolated, and which of two directions in rutile a field lowers more, in r²SCAN+rVV10, PBEsol and the LDA: 1 value is off by 39%, 54% and 17%, or with signs 39%, 54% and 17% (mark 30%); the sign is right in 1, 1 and 1 of 1 (mark 100%). That misses.", "Undoped oxides' soft modes at room temperature, in r²SCAN+rVV10, PBEsol and the LDA: 11 values are off by a mean 17%, 27% and 15%, or with signs −14%, −27% and −9% (mark 15%). That misses.", "Undoped oxides' lattice constants at room temperature, in r²SCAN+rVV10, PBEsol and the LDA: 12 values are off by a mean 0.2%, 0.3% and 1.2%, or with signs −0.2%, −0.3% and −1.2% (mark 0.5%). That passes.", "Undoped oxides' optical permittivity, which for the first method is PBEsol's on its structure, in r²SCAN+rVV10, PBEsol and the LDA: 7 values are off by a mean 15%, 16% and 15%, or with signs 15%, 16% and 15% (mark 10%). That misses.", "Undoped oxides' gaps, mostly optical ones, in HSE06, the dielectric-dependent hybrid, r²SCAN+rVV10, PBEsol and the LDA: 18 values are off by a mean 8%, 6%, 29%, 42% and 40%, or with signs −2.6%, 3.0%, −29%, −42% and −40% (mark 10%); 11 changes are off by 38%, 20%, 38%, 48% and 43% of their mean size (mark 50%); the sign is right in 10, 11, 10, 9 and 10 of 11 (mark 80%). That passes.", "A ferroelectric cell's permittivity is that of one frozen domain. So a dopant or strain that makes it more polar can lower it here, and yet raise it at room temperature, by bringing the Curie point nearer. No such permittivity has a check against measurements.", "A finer k-mesh moved a soft mode's force constant by up to 0.1 eV/Å² in rutile, anatase and SrTiO₃, which is about 3% of a permittivity of 100, and 30% of one of 1,000. Equivalent axes can differ by as much. Four cases were repeated whole on finer meshes, which moved their gaps by under 1%.", "In the first 63 repeats in Quantum ESPRESSO, with other potentials, PBEsol's 1/ε differed by a median 3%. Soft crystals differed more: KTaO₃'s permittivity was about 330 here and 2,500 there, and BaO's 109 and 75.", "A doped cell is one arrangement, and not an average over them. So the arrangement, and the cell's shape, can decide the sign of a change, and of a trend with the share.", "The learned potential slightly favours polar forms. Of the first 135 cells that were searched again from another seed, two ended lower, by 1 and 4 meV per formula unit. "], "doubts": ["Some of these results are doubtful; see the notes after them."], "optical_permittivity_along_a_b_c": {"LDA": [5.99, 5.96, 5.22]}, "its_share_of_the_ions'_permittivity": {"LDA": [0.21, 0.31, 0.17]}, "gap_eV": {"LDA": 1.78, "HSE06": 3.25, "dielectric-dependent hybrid": 3.37}, "dielectric-dependent_hybrid's_share_of_exact_exchange": 0.182, "space_group": {"r²SCAN+rVV10": "Pm, with a polar distortion", "PBEsol": "Pm, with a polar distortion", "LDA": "Pm, with a polar distortion"}, "a_b_c_A": {"LDA": [3.847, 3.836, 4.185]}, "angles_deg": {"LDA": [90.0, 88.5, 90.0]}, "volume_per_formula_unit_A3": {"LDA": 61.74}, "polarisation_of_the_ions'_shifts_by_formal_charges_uC_per_cm2": {"LDA": 54.9}, "changes": {"from": "perovskite BaTiO₃, stress-free", "the permittivity between fields of ±1 MV/cm along the most polarisable axis": {"LDA": -201.0, "methods_agree_on_the_sign": "no"}, "the gap, in eV": {"LDA": -0.35, "HSE06": -0.62, "dielectric-dependent hybrid": -0.51, "methods_agree_on_the_sign": "yes"}}, "notes_on_the_results": {"doubts": ["In r²SCAN+rVV10 a vibration that carries a dipole is so soft that the static permittivity along b (the most polarisable axis in PBEsol) is uncertain by more than 20%.", "In r²SCAN+rVV10, PBEsol and the LDA the cell is polar, so its permittivity may be a frozen ferroelectric's, and far from that at room temperature."]}, "run_times": ["a search with the learned potential PET-MAD, 3 runs (20 to 39 atoms): 63 to 233 s each on 16 vCPUs (AMD EPYC).", "PBEsol relaxation in VASP, 2 runs (39 atoms): 403 to 816 s each on 32 vCPUs (Intel Xeon).", "PBEsol forces on displaced atoms in VASP, 8 runs (39 atoms): 1,365 to 2,802 s each on 32 vCPUs (AMD EPYC, Intel Xeon).", "r²SCAN+rVV10 relaxation in VASP, 2 runs (39 atoms): 1,292 to 2,396 s each on 32 vCPUs (AMD EPYC, Intel Xeon).", "PBEsol permittivity and Born charges by perturbation theory in VASP, 2 runs (39 atoms): 2,529 to 2,898 s each on 32 vCPUs (AMD EPYC, Intel Xeon).", "r²SCAN+rVV10 forces on displaced atoms in VASP, 4 runs (39 atoms): 1,661 to 2,201 s each on 32 vCPUs (AMD EPYC).", "r²SCAN+rVV10 relaxation under constant forces in VASP, 2 runs (39 atoms): 1,924 to 2,243 s each on 32 vCPUs (AMD EPYC, Intel Xeon).", "r²SCAN+rVV10 levels on a fine mesh in VASP (39 atoms): 1,020 s on 32 vCPUs (AMD EPYC).", "PBEsol relaxation under constant forces in VASP (39 atoms): 691 s on 32 vCPUs (Intel Xeon).", "PBEsol levels on a fine mesh in VASP, 2 runs (39 atoms): 569 to 676 s each on 32 vCPUs (AMD EPYC).", "LDA relaxation in VASP (39 atoms): 755 s on 32 vCPUs (AMD EPYC).", "LDA forces on displaced atoms in VASP, 5 runs (39 atoms): 216 to 1,410 s each on 32 vCPUs (AMD EPYC, Intel Xeon).", "LDA permittivity and Born charges by perturbation theory in VASP (39 atoms): 1,240 s on 32 vCPUs (AMD EPYC).", "LDA relaxation under constant forces in VASP (39 atoms): 499 s on 32 vCPUs (AMD EPYC).", "LDA levels on a fine mesh in VASP (39 atoms): 662 s on 32 vCPUs (AMD EPYC).", "HSE06 single point in VASP, 3 runs (20 to 39 atoms): 410 to 990 s each on 32 vCPUs (AMD EPYC).", "dielectric-dependent hybrid single point in VASP (39 atoms): 1,025 s on 32 vCPUs (AMD EPYC).", "PBEsol relaxation in VASP, 8 runs (20 to 24 atoms): 166 to 577 s each on 16 vCPUs (AMD EPYC, Intel Xeon).", "PBEsol forces on displaced atoms in VASP, 10 runs (20 to 24 atoms): 512 to 931 s each on 16 vCPUs (AMD EPYC, Intel Xeon).", "r²SCAN+rVV10 relaxation in VASP, 2 runs (20 to 24 atoms): 628 to 1,492 s each on 16 vCPUs (AMD EPYC).", "PBEsol permittivity and Born charges by perturbation theory in VASP, 2 runs (20 to 24 atoms): 1,120 to 1,226 s each on 16 vCPUs (AMD EPYC, Intel Xeon).", "r²SCAN+rVV10 forces on displaced atoms in VASP, 4 runs (20 to 24 atoms): 716 to 859 s each on 16 vCPUs (AMD EPYC, Intel Xeon).", "LDA relaxation in VASP, 2 runs (20 to 24 atoms): 174 to 877 s each on 16 vCPUs (AMD EPYC, Intel Xeon).", "LDA forces on displaced atoms in VASP, 2 runs (20 to 24 atoms): 286 to 547 s each on 16 vCPUs (AMD EPYC, Intel Xeon).", "PBEsol levels on a fine mesh in VASP, 2 runs (20 to 24 atoms): 291 to 295 s each on 16 vCPUs (AMD EPYC)."]}